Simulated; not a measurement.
{"conductor": "Mo (bcc)", "boundary": "Σ13 (431)[-111] symmetric tilt boundary", "disorientation_deg": 27.8, "guest": "Sn", "series": ["The resistance that guests add to the Σ13 (431)[-111] symmetric tilt boundary of Mo (bcc)", "The resistance that Sn adds to conductors' grain boundaries"], "method": "Landauer transmission at zero bias between two semi-infinite perfect crystals, from plane-wave PAW DFT in our DFT code, in r²SCAN, PBEsol and LAK (the meta-GGA of Lebeda, Aschebrock and Kümmel), all on one structure. The junction's potential comes from a slab of 78 atoms, with about 15 Å or more of each crystal, k-points that span 38 Å or more, a Gaussian smearing of 0.1 eV and no search for lower electronic states. Each crystal's potential comes from a bulk run of its own. The plane waves fade out smoothly around 450 eV in r²SCAN, 300 eV in PBEsol and 570 eV in LAK. The conductance per area, G, is averaged over the electrons' energies at 300 K, with the atoms at rest, and is summed over 1,018 inequivalent k-points in r²SCAN, which the program refined. With G₁ and G₂ the perfect crystals' ballistic conductances, the specific resistance is 1/G − (1/G₁ + 1/G₂)/2, a formula that takes the arriving electrons' directions to be randomised. 1 fΩ m² is 10⁻¹⁵ Ω m². Those sizes and methods are of the cell with 3.95 guests per nm². The clean boundary has the same cutoffs, in its own repeat.", "structure_found_by": "The clean boundary is flat, ordered and at 0 K. 2,399 trials on interatomic potentials, ranked by the learned potential PET-MAD, proposed its forms. r²SCAN relaxed the best in a periodic bicrystal, whose boundaries are about 13 Å apart, and this is the lowest that ended soundly, or the simplest that ties with it. It was then set between two perfect crystals at r²SCAN's lattice, which were held at the offset of that bicrystal's grains, and r²SCAN relaxed the 19 Å between them again, in a slab with about 7 Å or more of each. At 0.99 guests per nm², a learned potential proposed the guest's sites, r²SCAN relaxed 6 of them, and the lowest sound one was taken. Each denser cell starts from that site in a smaller repeat, with no new search, so it needn't be the lowest form at its coverage, and whether it would form wasn't calculated. Every cell was relaxed as a bicrystal with guests at one of its two boundaries, whose grains could part and slide, and then between perfect crystals as the clean one was. The guests are an ordered array, and not a random one. The dilute guest had no moment over 0.1 μB, so no cell has spin.", "tests": "On 15 ordered grain boundaries in 11 conductors, 25 Å of each crystal in the slab changed the resistance by at most 0.5%. Relaxing a region about 10 Å thicker around each of those boundaries changed its resistance by at most 2%. As a second code, SIESTA with TBtrans repeated 200 of our smaller ordered boundaries in PBEsol, on the same structures and by the same formula. Of those, 95 had a guest, and 183 were drawn at random. It gave no result on 2 more. Our DFT code's whole resistance differed from SIESTA's by a median 1.3%, and by at most 20%. In seven null tests, in which the guest was the host's own atom in a shaken supercell, the resistance came within 1.5% of the clean boundary's, and our margin for a real change is twice that. Without the refined run, what the guests add in the main method moved by a median 0.2% of the clean boundary's resistance, and by at most 3%, in 51 cells of 19 cases. A null test at copper's coherent twin was then 3.6% off, so without that run the margin is 7% at a boundary that reflects under a tenth.", "lab_check": "We found no usable measurement of what a known amount of an impurity adds to a boundary's resistance. On elemental metals' clean boundaries this method missed its lab check, as in earlier studies, since real polycrystals resisted up to several times as much.", "the_dilute_site": {"about": "In r²SCAN, PBEsol and RPBE, on r²SCAN's structures, scaled to each method's lattice, at a fixed length and at 0 K. A negative energy favours the boundary over the guest's lowest site in the bulk. In 20 tests, twice the area moved such an energy by about 0.04 eV on average (3 to 6% of the mean size), and by 0.2 eV at most. The lab check above isn't of these energies.", "sort": "in place of Mo", "distance_from_the_boundary's_plane_A": 0.72, "segregation_energy_eV": {"r²SCAN": -0.74, "PBEsol": -0.75, "RPBE": -0.75}}, "by_coverage": [{"guests_per_nm2": 0.99, "guests'_spacing_along_their_rows_and_between_those_A": [10.3, 9.8], "doubts": ["Some of these results are doubtful; see the notes after them."], "results": {"r²SCAN": {"specific_resistance_fOhm_m2": 0.83, "conductance_per_fOhm_m2": 0.5974, "perfect_crystal's_ballistic_conductance_per_fOhm_m2": 1.19, "percent_of_channels_reflected": 49.6, "program's_estimate_of_the_k_sum's_error_in_the_conductance_percent": 0.9}, "PBEsol": {"specific_resistance_fOhm_m2": 0.797, "conductance_per_fOhm_m2": 0.6207, "perfect_crystal's_ballistic_conductance_per_fOhm_m2": 1.23, "percent_of_channels_reflected": 49.5, "program's_estimate_of_the_k_sum's_error_in_the_conductance_percent": 0.8}, "LAK": {"specific_resistance_fOhm_m2": 0.878, "conductance_per_fOhm_m2": 0.5698, "perfect_crystal's_ballistic_conductance_per_fOhm_m2": 1.14, "percent_of_channels_reflected": 50.0, "program's_estimate_of_the_k_sum's_error_in_the_conductance_percent": 0.8}}, "clean_boundary's_specific_resistance_fOhm_m2": {"r²SCAN": 0.811, "PBEsol": 0.77, "LAK": 0.863}, "added_resistance_fOhm_m2": {"r²SCAN": 0.02, "PBEsol": 0.027, "LAK": 0.016}, "added_as_percent_of_the_clean": {"r²SCAN": 2, "PBEsol": 3, "LAK": 2}, "agreement": "The change is within our margin of 3% in some of the methods.", "in_r²SCAN": {"guest's_neighbours_within_1.25_times_its_shortest_bonds_A": {"Mo": [2.79, 2.81, 2.86, 2.9, 2.9, 2.95, 2.97, 3.08, 3.15, 3.16, 3.3, 3.36, 3.39, 3.47]}, "widening_over_the_clean_boundary_A": 0.03, "grains'_slide_from_the_start_A": 0.03, "largest_change_in_a_distance_under_3.5_A_from_the_start_A": 0.02, "guest's_Bader_charge_e": -0.13}, "notes_on_the_results": {"doubts": ["In r²SCAN and PBEsol and LAK this cell or the clean one lacks the second, refined self-consistent run, so their difference is less sure.", "In the transmission's longer slab r²SCAN leaves a force of 0.12 eV/Å on a relaxed atom."]}}, {"guests_per_nm2": 3.95, "guests'_spacing_along_their_rows_and_between_those_A": [2.7, 9.3], "doubts": ["Some of these results are doubtful; see the notes after them."], "results": {"r²SCAN": {"specific_resistance_fOhm_m2": 1.06, "conductance_per_fOhm_m2": 0.5258, "perfect_crystal's_ballistic_conductance_per_fOhm_m2": 1.18, "percent_of_channels_reflected": 55.5, "program's_estimate_of_the_k_sum's_error_in_the_conductance_percent": 0.8}, "PBEsol": {"specific_resistance_fOhm_m2": 1.01, "conductance_per_fOhm_m2": 0.5464, "perfect_crystal's_ballistic_conductance_per_fOhm_m2": 1.22, "percent_of_channels_reflected": 55.4, "program's_estimate_of_the_k_sum's_error_in_the_conductance_percent": 0.8}, "LAK": {"specific_resistance_fOhm_m2": 1.11, "conductance_per_fOhm_m2": 0.5017, "perfect_crystal's_ballistic_conductance_per_fOhm_m2": 1.14, "percent_of_channels_reflected": 55.9, "program's_estimate_of_the_k_sum's_error_in_the_conductance_percent": 0.8}}, "clean_boundary's_specific_resistance_fOhm_m2": {"r²SCAN": 0.811, "PBEsol": 0.77, "LAK": 0.863}, "added_resistance_fOhm_m2": {"r²SCAN": 0.245, "PBEsol": 0.243, "LAK": 0.251}, "added_as_percent_of_the_clean": {"r²SCAN": 30, "PBEsol": 32, "LAK": 29}, "agreement": "All 3 methods with a value have it raise the resistance, by 29% to 32%.", "in_r²SCAN": {"guest's_neighbours_within_1.25_times_its_shortest_bonds_A": {"Sn": [2.73, 2.73], "Mo": [2.78, 2.89, 2.92, 2.96, 2.97, 3.14, 3.19, 3.25, 3.39]}, "widening_over_the_clean_boundary_A": 0.12, "grains'_slide_from_the_start_A": 0.05, "largest_change_in_a_distance_under_3.5_A_from_the_start_A": 0.15, "guest's_Bader_charge_e": -0.09}, "notes_on_the_results": {"doubts": ["In r²SCAN and PBEsol and LAK this cell or the clean one lacks the second, refined self-consistent run, so their difference is less sure.", "In the transmission's longer slab r²SCAN leaves a force of 0.13 eV/Å on a relaxed atom."]}}], "the_boundary": {"about": "In r²SCAN, for the clean boundary in the periodic bicrystal. A bond joins atoms within 3.8 Å. An atom is disturbed if its neighbours lie, as a root mean square, over a tenth of the shortest bond from their places in either grain.", "lattice_constants_A": [3.151, 3.151, 3.151], "energy_J_m2": 1.931, "excess_volume_A3_per_A2": 0.25, "repeat's_area_A2": 25.3, "the_boundary's_plane_is": "a glide plane", "disturbed_atoms_per_nm2": 31.6, "net_bonds_missing_per_nm2": 7.9, "shortest_distances_A": {"bicrystal": {"Mo–Mo": 2.49}, "bulk": {"Mo–Mo": 2.73}}}, "structure_at_3.95_guests_per_nm2": {"guest's_place_among_the_atoms_between_counted_from_0": 13, "repeat_in_the_plane_A": [[2.7287, 0.0, 0.0], [0.9096, 9.2756, 0.0]], "lower_crystal": {"fills_the_heights_below_A": 3.213, "vectors_A": [[2.7287, 0.0, 0.0], [0.9096, 9.2756, 0.0], [-0.9096, 2.4973, 0.6179]], "atoms_A": [["Mo", 2.496, 5.713, 5.994]]}, "atoms_between_A": [["Mo", 1.595, 4.994, 3.518], ["Mo", 3.389, 7.492, 4.142], ["Mo", 1.584, 0.703, 4.759], ["Mo", 0.664, 3.201, 5.376], ["Mo", 2.497, 5.706, 5.982], ["Mo", 1.577, 8.215, 6.638], ["Mo", 2.503, 1.426, 7.22], ["Mo", 1.583, 3.914, 7.846], ["Mo", 0.655, 6.407, 8.432], ["Mo", 2.45, 8.919, 9.094], ["Mo", 0.713, 2.129, 9.658], ["Mo", 2.521, 4.681, 10.305], ["Mo", 1.449, 7.059, 10.86], ["Sn", 2.608, 0.42, 11.941], ["Mo", 1.768, 3.067, 12.061], ["Mo", 2.085, 7.502, 13.308], ["Mo", 2.851, 5.018, 13.642], ["Mo", 1.024, 2.462, 14.457], ["Mo", 2.012, 0.017, 15.045], ["Mo", 1.108, 6.738, 15.655], ["Mo", 1.961, 4.283, 16.185], ["Mo", 0.172, 1.782, 16.886], ["Mo", 1.998, 8.552, 17.475], ["Mo", 2.911, 6.05, 18.101], ["Mo", 1.062, 3.561, 18.697], ["Mo", 1.988, 1.054, 19.34], ["Mo", 1.071, 7.831, 19.954], ["Mo", 1.986, 5.334, 20.573], ["Mo", 2.89, 2.845, 21.18], ["Mo", 1.087, 0.349, 21.805]], "upper_crystal": {"fills_the_heights_above_A": 22.111, "vectors_A": [[-2.7287, 0.0, 0.0], [-0.9096, -9.2756, 0.0], [0.9096, -2.4973, 0.6179]], "atoms_A": [["Mo", 1.081, 3.562, 18.712]]}}, "run_times": ["r²SCAN relaxation between two leads, in our DFT code (52 atoms): 11 s on one H200.", "r²SCAN relaxation of a bicrystal and its third vector, in our DFT code, 2 runs (160 atoms): 113 to 731 s each on 32 vCPUs (Intel Xeon).", "r²SCAN relaxation between two leads, in our DFT code, 2 runs (52 to 208 atoms): 180 to 597 s each on 32 vCPUs (AMD EPYC, Intel Xeon).", "r²SCAN transmission in our DFT code (312 atoms): 555 s on one H100.", "PBEsol transmission in our DFT code (312 atoms): 471 s on one H100.", "LAK transmission in our DFT code (312 atoms): 819 s on one H100.", "r²SCAN transmission in our DFT code, 2 runs (78 atoms): 1,049 to 1,476 s each on 32 vCPUs (AMD EPYC 9755, Intel Xeon).", "PBEsol transmission in our DFT code, 2 runs (78 atoms): 988 to 1,173 s each on 32 vCPUs (AMD EPYC 9755, Intel Xeon).", "LAK transmission in our DFT code, 2 runs (78 atoms): 1,971 to 2,205 s each on 32 vCPUs (AMD EPYC 9755, Intel Xeon).", "r²SCAN relaxation of a bicrystal and its third vector, in our DFT code, 2 runs (40 atoms): 51 to 176 s each on 16 vCPUs (Intel Xeon)."]}